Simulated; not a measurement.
{"material": "amorphous SiO₂/largely crystalline HfO₂ with an oxide layer of 75% V and 25% Be", "family": "dipole layers between amorphous silica and largely crystalline hafnia", "design": {"dopant": "Be", "codopant": "V", "share": 75}, "added_cations_1e14_per_cm2": {"Be": 1.81, "V": 5.44}, "method": "Learned potentials made this structure. NEP89 quenched the two films, and PET-MAD relaxed them, and then, with every mass set to 25 u, melted the middle of the stack at 5000 K, held it at 3200 K for 4.5 ps, cooled it to 1400 K in 9 ps and then to 100 K, and relaxed it. r²SCAN at 500 eV (PAW, Γ point, dipole correction) then relaxed it for up to 12 steps, towards 0.12 eV/Å. Atoms tagged 0 stayed where the potentials put them, and those tagged 2 moved as one body. The undoped stacks' and crystalline oxides' values were calculated beforehand in the DFT code, with the same PAW files. A threshold shift is the vacuum step of a blank, which is the same stack with a layer of HfO₂, less this stack's.", "check_against_measurements": "This method missed its check: for six elements, differences between mean shifts were 0.32 V off, where 0.25 was allowed and predicting no change gives 0.44. That supports a large change's direction, and not its size. The other quantities are unchecked. No measured shift was compared for Be. No measured shift was compared for V.", "limits": "There is no silicon channel, gate metal or fixed charge, and the layer was put at the interface by hand. The potentials have no explicit long-range electrostatics. PET-MAD's energies favour large dipoles more than r²SCAN's do, so it probably exaggerates differences between layers. The slab's free faces can set its gap. The melt's height is fixed by an assumed volume for each oxide, which the added thickness mostly repeats.", "note": "This is one small glass. Its step scatters from glass to glass by 0.6 to 1.2 V, depending on the layer, so only the mean of many is a prediction. A state's shares are as the DFT code divides it among the atoms, and another division would give other shares.", "zero_of_the_shifts": "The blank only adds HfO₂ to HfO₂, which should shift nothing, yet its vacuum step lies 0.26 ± 0.05 V from that of the stack with no layer, for an unknown cause. So the zero of these shifts is unsure by about that much, and those from the blank were mostly more negative than the measured ones.", "threshold_shift_of_all_cells_V": {"mean": 0.0, "standard_error": 0.072, "cells": 127, "mean_from_the_stack_with_no_layer": 0.265}, "r2SCAN": {"vacuum_step_hafnia_less_silica_eV": -1.285, "slab_gap_eV": 1.29, "highest_filled_state_shares": {"Si": 0.0, "O": 0.95, "Hf": 0.05, "Be": 0.0, "V": 0.0}, "lowest_empty_state_shares": {"Si": 0.0, "O": 0.28, "Hf": 0.02, "Be": 0.0, "V": 0.7}, "threshold_shift_V": -0.259, "largest_force_left_eV_per_angstrom": 0.105, "dopants": {"Be": {"effective_coordination_number": 2.89, "oxygen_bond_angstrom": 1.541, "share_of_its_oxygens_on_Si": 0.5, "share_of_its_oxygens_on_Hf": 0.33}, "V": {"effective_coordination_number": 3.73, "oxygen_bond_angstrom": 1.718, "share_of_its_oxygens_on_Si": 0.17, "share_of_its_oxygens_on_Hf": 0.7}}, "Si_O_Si_bridges": 43, "oxygens_on_one_Si": 10, "O_O_bonds": 0}, "structure_from_the_learned_potentials": {"cell_angstrom": [10.5, 10.5, 29.0], "elements": "Si O Si Si Si O O O O Si O O Si O O O O O Si O O Si O O Si Si O Si O Si O O O O Si O O Si O Si O O O Si Si O Si Si Si O Si O O O Si O O O O O O O O Si O O O O O Si O O Hf O Hf O O O O O O Hf O O O Hf Hf O Hf O O Hf Hf Hf O O Hf O Hf O O Hf Hf Hf O Hf O O O Hf O O Hf Hf Hf O O O O O O Hf O O Hf O O O O O O O O O O Hf O O Hf Hf O O O O O O Be V O O O V O O O O V Be O O O O O O O V O V V", "tags": "0000100111000100000111001101100111011011100001101100001110011011110010002212121222122121222221112111211221222211221221211221112222211111121111111111111111111111111111111", "positions_angstrom": [[8.664, 9.329, 6.064], [10.185, 8.838, 6.003], [7.684, 6.596, 5.917], [7.259, 2.282, 8.342], [7.904, 7.136, 11.498], [2.057, 10.131, 5.984], [5.978, 1.662, 7.549], [2.795, 5.328, 10.672], [4.023, 7.17, 12.085], [1.842, 1.798, 8.786], [9.453, 3.037, 5.07], [3.985, 9.291, 7.46], [4.941, 5.082, 6.09], [0.56, 0.839, 8.522], [10.035, 4.465, 7.319], [1.264, 8.725, 8.048], [8.048, 9.364, 7.584], [1.68, 3.224, 8.116], [7.469, 8.053, 8.383], [5.216, 1.403, 10.986], [3.565, 7.41, 9.413], [0.487, 0.143, 11.94], [6.226, 5.941, 5.573], [8.746, 0.332, 5.453], [5.469, 4.581, 9.066], [3.963, 6.434, 10.661], [8.416, 2.32, 7.227], [8.478, 0.148, 10.379], [4.383, 3.441, 9.466], [5.539, 1.998, 6.003], [4.389, 0.881, 5.732], [0.892, 6.845, 11.612], [1.252, 10.015, 10.593], [7.883, 1.381, 9.522], [3.386, 0.126, 6.774], [2.263, 1.99, 10.35], [0.422, 4.994, 9.731], [2.026, 5.938, 5.937], [7.136, 10.044, 11.068], [5.55, 10.346, 11.168], [6.869, 3.772, 8.887], [6.88, 1.986, 5.08], [7.811, 8.13, 5.315], [4.512, 8.522, 8.761], [0.859, 4.606, 8.233], [9.461, 9.622, 9.529], [0.267, 3.022, 13.01], [1.22, 8.806, 6.427], [1.241, 5.342, 11.089], [5.374, 5.692, 10.247], [9.922, 4.499, 5.69], [8.8, 5.603, 5.294], [1.813, 5.718, 7.538], [5.887, 7.891, 8.242], [0.159, 7.8, 12.698], [1.042, 4.196, 12.185], [6.646, 7.601, 12.443], [4.932, 5.23, 7.693], [3.539, 5.602, 5.471], [5.014, 10.045, 12.713], [0.921, 1.532, 12.67], [0.9, 5.006, 5.174], [4.793, 9.538, 10.013], [0.533, 9.815, 9.129], [7.79, 7.678, 9.945], [9.132, 7.937, 12.25], [4.967, 3.49, 5.779], [1.839, 7.519, 5.684], [0.652, 9.346, 12.924], [8.409, 1.913, 5.656], [7.998, 6.759, 7.531], [3.024, 1.074, 8.017], [6.268, 5.206, 22.404], [7.38, 3.456, 22.114], [4.323, 6.259, 16.687], [10.101, 10.453, 21.916], [4.545, 4.377, 15.68], [7.711, 1.707, 23.928], [2.633, 2.683, 16.648], [4.902, 1.703, 23.88], [10.1, 3.449, 21.912], [3.604, 10.453, 23.503], [3.218, 3.019, 19.51], [2.132, 10.452, 22.111], [7.382, 10.458, 22.115], [5.108, 8.043, 13.49], [1.017, 1.703, 22.393], [5.98, 5.3, 20.36], [1.018, 8.703, 22.396], [2.46, 8.704, 23.926], [2.459, 1.706, 23.919], [8.856, 3.453, 23.501], [1.018, 5.202, 22.394], [7.117, 1.496, 18.18], [5.238, 2.541, 17.528], [0.804, 7.079, 18.361], [6.269, 8.707, 22.402], [9.212, 3.315, 12.834], [4.772, 10.232, 19.712], [5.664, 7.468, 17.837], [4.852, 10.456, 21.92], [5.133, 3.609, 19.62], [1.979, 8.783, 18.412], [8.856, 10.455, 23.503], [7.713, 5.204, 23.93], [1.153, 4.128, 16.183], [10.154, 1.704, 23.873], [4.903, 5.205, 23.879], [2.13, 6.953, 22.112], [6.266, 1.706, 22.403], [9.017, 8.695, 18.635], [7.43, 5.193, 16.833], [3.605, 6.952, 23.504], [3.602, 3.453, 23.503], [9.968, 10.403, 19.884], [10.099, 6.952, 21.912], [4.902, 8.703, 23.876], [6.037, 8.718, 20.279], [2.459, 5.203, 23.925], [7.185, 3.412, 19.03], [4.308, 5.369, 18.489], [8.858, 6.954, 23.504], [7.712, 8.71, 23.93], [5.672, 1.568, 20.03], [8.802, 4.083, 18.024], [0.754, 1.448, 20.183], [4.851, 6.954, 21.919], [10.154, 5.201, 23.869], [4.851, 3.453, 21.921], [2.131, 3.455, 22.108], [10.154, 8.698, 23.872], [2.278, 5.815, 15.842], [3.527, 8.376, 19.654], [3.049, 7.861, 16.963], [8.288, 10.19, 16.67], [5.056, 6.993, 19.756], [2.978, 0.202, 18.691], [7.38, 6.957, 22.12], [6.514, 8.791, 16.563], [1.901, 1.999, 18.65], [2.915, 8.174, 14.415], [0.364, 10.285, 18.004], [9.146, 5.791, 19.299], [0.709, 8.67, 20.239], [3.87, 3.312, 12.245], [0.689, 3.254, 14.58], [5.156, 0.312, 14.16], [4.343, 2.766, 16.089], [5.707, 9.655, 14.991], [9.455, 0.548, 11.583], [1.016, 5.404, 20.286], [8.455, 5.984, 15.764], [0.412, 3.362, 17.923], [9.904, 5.248, 16.418], [8.233, 5.454, 14.223], [8.19, 5.57, 11.604], [9.548, 9.159, 17.141], [8.511, 4.66, 12.757], [0.471, 7.073, 14.162], [8.321, 0.795, 19.526], [5.896, 10.239, 17.95], [8.364, 7.767, 16.143], [5.545, 7.158, 15.308], [8.42, 2.428, 17.046], [4.749, 1.652, 14.855], [1.74, 7.523, 15.344], [0.644, 8.626, 16.229], [3.882, 2.55, 10.862], [0.015, 6.633, 19.83]]}, "structure_after_r2SCAN": {"cell_angstrom": [10.5, 10.5, 29.0], "elements": "Si O Si Si Si O O O O Si O O Si O O O O O Si O O Si O O Si Si O Si O Si O O O O Si O O Si O Si O O O Si Si O Si Si Si O Si O O O Si O O O O O O O O Si O O O O O Si O O Hf O Hf O O O O O O Hf O O O Hf Hf O Hf O O Hf Hf Hf O O Hf O Hf O O Hf Hf Hf O Hf O O O Hf O O Hf Hf Hf O O O O O O Hf O O Hf O O O O O O O O O O Hf O O Hf Hf O O O O O O Be V O O O V O O O O V Be O O O O O O O V O V V", "tags": "0000100111000100000111001101100111011011100001101100001110011011110010002212121222122121222221112111211221222211221221211221112222211111121111111111111111111111111111111", "positions_angstrom": [[8.664, 9.329, 6.064], [10.185, 8.838, 6.003], [7.684, 6.596, 5.917], [7.259, 2.282, 8.342], [7.988, 7.004, 11.412], [2.057, 10.131, 5.984], [5.978, 1.662, 7.549], [2.812, 5.229, 10.55], [4.019, 7.033, 12.024], [1.861, 1.807, 8.796], [9.453, 3.037, 5.07], [3.985, 9.291, 7.46], [4.941, 5.082, 6.09], [0.575, 0.847, 8.577], [10.035, 4.465, 7.319], [1.264, 8.725, 8.048], [8.048, 9.364, 7.584], [1.68, 3.224, 8.116], [7.469, 8.053, 8.383], [5.213, 1.35, 11.131], [3.572, 7.387, 9.382], [0.495, 0.014, 11.929], [6.226, 5.941, 5.573], [8.746, 0.332, 5.453], [5.498, 4.55, 9.035], [3.96, 6.358, 10.58], [8.416, 2.32, 7.227], [8.487, 0.134, 10.36], [4.482, 3.352, 9.461], [5.539, 1.998, 6.003], [4.389, 0.881, 5.732], [0.999, 6.774, 11.579], [1.26, 9.913, 10.586], [7.897, 1.407, 9.547], [3.386, 0.126, 6.774], [2.312, 1.999, 10.351], [0.407, 4.95, 9.735], [2.026, 5.938, 5.937], [7.131, 9.991, 10.976], [5.556, 10.286, 11.154], [6.914, 3.791, 8.845], [6.88, 1.986, 5.08], [7.811, 8.13, 5.315], [4.512, 8.522, 8.761], [0.859, 4.606, 8.233], [9.466, 9.63, 9.492], [0.322, 2.889, 12.9], [1.22, 8.806, 6.427], [1.284, 5.262, 11.058], [5.396, 5.654, 10.211], [9.922, 4.499, 5.69], [8.8, 5.603, 5.294], [1.813, 5.718, 7.538], [5.887, 7.891, 8.242], [0.219, 7.68, 12.666], [1.109, 4.13, 12.18], [6.715, 7.412, 12.348], [4.932, 5.23, 7.693], [3.539, 5.602, 5.471], [5.077, 9.819, 12.656], [0.995, 1.412, 12.574], [0.9, 5.006, 5.174], [4.756, 9.558, 9.984], [0.54, 9.802, 9.121], [7.845, 7.65, 9.915], [9.197, 7.796, 12.201], [4.967, 3.49, 5.779], [1.839, 7.519, 5.684], [0.676, 9.23, 12.928], [8.409, 1.913, 5.656], [7.998, 6.759, 7.531], [3.024, 1.074, 8.017], [6.382, 4.65, 22.217], [7.494, 2.9, 21.927], [4.463, 5.837, 16.519], [10.215, 9.897, 21.729], [4.707, 3.988, 15.52], [7.825, 1.151, 23.741], [2.749, 2.296, 16.467], [5.016, 1.147, 23.693], [10.214, 2.893, 21.725], [3.718, 9.897, 23.316], [3.315, 2.499, 19.286], [2.246, 9.896, 21.924], [7.496, 9.902, 21.928], [5.183, 7.807, 13.399], [1.13, 1.147, 22.206], [6.08, 4.761, 20.17], [1.132, 8.147, 22.209], [2.574, 8.148, 23.739], [2.573, 1.15, 23.732], [8.97, 2.897, 23.314], [1.132, 4.646, 22.207], [7.242, 1.018, 17.969], [5.358, 2.074, 17.361], [1.082, 6.474, 18.227], [6.383, 8.151, 22.215], [9.279, 3.133, 12.619], [4.882, 9.712, 19.537], [5.813, 6.977, 17.67], [4.966, 9.9, 21.733], [5.233, 3.071, 19.45], [2.084, 8.311, 18.246], [8.969, 9.899, 23.316], [7.827, 4.648, 23.743], [1.284, 3.779, 16.09], [10.268, 1.148, 23.686], [5.016, 4.648, 23.692], [2.244, 6.397, 21.925], [6.38, 1.15, 22.216], [9.189, 8.242, 18.432], [7.544, 4.786, 16.629], [3.719, 6.396, 23.317], [3.716, 2.897, 23.316], [10.07, 9.923, 19.724], [10.213, 6.396, 21.725], [5.016, 8.147, 23.689], [6.153, 8.187, 20.096], [2.573, 4.647, 23.738], [7.31, 2.917, 18.841], [4.389, 4.905, 18.297], [8.972, 6.397, 23.317], [7.826, 8.153, 23.743], [5.795, 1.051, 19.857], [8.882, 3.623, 17.806], [0.888, 0.936, 20.022], [4.965, 6.398, 21.732], [10.268, 4.645, 23.682], [4.965, 2.897, 21.734], [2.245, 2.899, 21.921], [10.268, 8.142, 23.685], [2.419, 5.438, 15.6], [3.65, 7.87, 19.456], [3.194, 7.439, 16.791], [8.372, 9.812, 16.517], [5.168, 6.467, 19.578], [3.087, -0.293, 18.505], [7.494, 6.401, 21.932], [6.623, 8.346, 16.415], [1.97, 1.492, 18.45], [2.995, 7.92, 14.306], [0.451, 9.952, 17.825], [9.292, 5.328, 19.073], [0.816, 8.158, 20.028], [3.915, 3.383, 12.213], [0.689, 3.023, 14.488], [5.282, -0.013, 14.082], [4.456, 2.39, 15.944], [5.804, 9.325, 14.909], [9.449, 0.414, 11.617], [1.127, 4.803, 20.114], [8.599, 5.621, 15.616], [0.488, 2.896, 17.744], [10.041, 4.897, 16.276], [8.365, 5.184, 14.049], [8.287, 5.44, 11.448], [9.678, 8.827, 16.974], [8.59, 4.483, 12.565], [0.52, 6.892, 14.095], [8.462, 0.349, 19.318], [6.01, 9.755, 17.8], [8.487, 7.391, 15.979], [5.641, 6.81, 15.143], [8.481, 1.996, 16.792], [4.854, 1.327, 14.69], [1.89, 7.153, 15.219], [0.804, 8.172, 16.261], [3.929, 2.534, 10.883], [0.195, 6.084, 19.644]]}, "run_times": ["melt and quench of 2 cells with the learned potential PET-MAD, 64 runs (169 atoms): 3,076 to 5,686 s each on 4 vCPUs (AMD EPYC, Intel Xeon).", "r²SCAN relaxation, 127 runs (169 atoms): 107 to 1,197 s each on 16 vCPUs (AMD EPYC, Intel Xeon).", "HSE06 single point, 4 runs (169 atoms): 589 to 665 s each on 16 vCPUs (AMD EPYC)."]}